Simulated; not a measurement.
{"formula": "La3RuIn", "space_group": "P2_1/m", "property": "optical response and colour of a metal", "method": {"name": "r²SCAN", "program": "dft", "known_error": "In our tests on 21 metals, its reflectance near 633 nm missed the measured one by 4 percentage points in the median, but by 19 to 28 in copper, TiN and AuAl₂, and in an earlier test by 38 in VN."}, "notes": ["The spectrum is that of independent particles, without local fields or spin–orbit coupling. The free electrons' damping isn't calculated, but taken as 0.1 eV. The transitions between bands are smeared by 0.1 eV, and their lifetimes, which would smooth peaks and dips, are left out.", "A reflectance is a flat surface's at normal incidence, and the colour is that of its mirror reflection in daylight. They and ε are means over polarisations. The film is free-standing and has that mean ε, and the sunlight is AM1.5G. The sphere is far smaller than the wavelength, and a value for a range is a mean over photon energy.", "r²SCAN misplaces the f levels of La, so the transitions from or to them are unreliable.", "The lowest plasmon is taken as the first energy at which ε₁ rises through zero with an ε₂ under 2, or under 5 if that zero is sharp. The strongest peak of energy loss can lie far higher. Over 8 eV ε₁ often grazes zero, so the plasmon can be many eV wide, and another zero could have counted. Its energy hasn't been tested against measurement."], "caution": "The crystal's structure or ground state is in some doubt; see the notes after the results.", "structure": {"cell": {"a": 6.17, "b": 7.341, "c": 7.143, "beta": 110.37}, "sites": [["La", "2e", 0.1631, 0.25, 0.1579], ["La", "4f", 0.2982, 0.0085, 0.714], ["Ru", "2e", 0.6432, 0.25, 0.043], ["In", "2e", 0.783, 0.25, 0.6999]], "relaxed_in": "r²SCAN", "starting_structure": "a calculated one from the Alexandria database"}, "values": {"unscreened_plasma_energy_of_free_electrons_eV": 2.37, "least_unscreened_plasma_energy_over_polarisations_eV": 2.05, "polarisation_of_plasmon_and_onset": "in the direction in which the crystal conducts best", "lowest_plasmon_eV": 11.48, "interband_onset_eV": null, "reflectance_percent": {"450 nm": 53, "550 nm": 56, "633 nm": 56, "650 nm": 56}, "permittivity_at_633_nm": {"ε1": 0.34, "ε2": 23}, "interband_ε2": {"0.5 eV": 54, "0.75 eV": 44, "1 eV": 34, "1.25 eV": 28, "1.5 eV": 25, "2 eV": 23, "3 eV": 13, "5 eV": 5.9}, "colour_CIELAB": {"L*": 80, "a*": -2, "b*": 3, "C*": 3}, "sunlight_absorbed_by_an_opaque_piece_percent": 43, "daylight_through_a_10_nm_film_percent": 21, "width_of_hyperbolic_range_eV": 0.0, "absorption_of_a_small_sphere_in_water_um2_per_um3": {"400 to 700 nm": 16, "700 to 1350 nm": 4.9}, "mean_interband_ε2_from_800_to_2500_nm": 36}, "ground_state": {"method": "r²SCAN", "program": "dft", "energy_above_hull_meV_per_atom": 50, "magnetic_order": "none"}, "notes_on_the_results": {"notes": ["The free electrons' plasma energy is 2.37 eV (2.6 at 9° from c, 2.5 along b and 2.0 nearly perpendicular to the bc plane). The plasmon is given for light polarised in the direction in which the crystal conducts best. With the transitions between bands, the lowest plasmon lies at 11.48 eV, where that polarisation's ε₁ rises through zero and ε₂, with the free electrons' part, is 0.54.", "For light polarised in the direction in which the crystal conducts best, the ε₂ of the transitions between bands is already over 1 at 0.3 eV, the lowest energy that is looked at, so no onset is given. A clear window, in which it stays under 1 just above the plasmon, is looked for only where the plasmon lies under 5 eV.", "At 633 nm, by axis, ε is −3.7 + 22i at 32° from c, 1.6 + 21i at 11° from a and 3.1 + 26i along b. Depending on the polarisation, the reflectance runs from 53 to 59%, a contrast of 5 points by the unrounded values.", "The absorption of a small sphere of it in water has no strong, clear peak between 0.5 and 5 eV, but rises to 91 μm² per μm³ by 5 eV. The sphere's plasmon needs ε₁ near −3.5 and a small ε₂.", "From 0.3 eV, the lowest energy that is looked at, to 2.22 eV, ε₁ is negative for one polarisation and positive for another. But to count as hyperbolic it has to be larger in size than ε₂ in both, and no such range is 0.05 eV wide. Within that stretch it comes nearest at 1.04 eV, where ε is −7.1 + 37i along c and 7.4 + 32i perpendicular to the bc plane.", "The remaining notes are on the crystal's structure and ground state.", "The crystal lies 50 meV per atom above another structure of this formula, one from OQMD in space group P6_3/mmc."]}, "run_times": {"this_property": ["r²SCAN single point with independent-particle optics (10 atoms, 210 k-points, 105-point k-mesh for the optics, 228 bands, k·p interpolation between the k-points): 69 s on 16 vCPUs (Intel Xeon)."]}}